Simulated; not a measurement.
{"formula": "Bi3Al5O12", "space_group": "Ia-3d", "property": "point defect", "of": {"defect": "interstitial H"}, "method": {"name": "DD-RSH-CAM supercell at one k-point, with the atoms held where r²SCAN left them after a search in PBEsol, and corrected for its size", "program": "VASP 6.6.1, with our DFT code for the band gap and the permittivities, and pydefect 0.10.1 for the correction", "known_error": "Hydrogen's levels were 0.13 eV from measured ones on average in eight semiconductors, though in wide gaps it came out deep where a shallow state is also seen."}, "notes": ["Charges from +1 to −1 were calculated, in a supercell of 80 atoms whose images lie 10.6 Å apart. There, at one mean-value k-point, away from Γ, VASP relaxed nine defect structures with PBEsol, and then, with r²SCAN, the best at each charge that the defect held. A relaxation stops, often at its first step in the second functional, once it is predicted to gain under 4 meV more in the first or 8 meV in the second, and that gain is counted. One that runs out of steps may have up to 50 meV left. The size correction (after Kumagai and Oba) uses a static permittivity of 35.", "VASP then ran DD-RSH-CAM on four of the defect's structures and on the perfect cell, with the atoms held. Those are the states that were stable in r²SCAN or might become so, and the hybrid hasn't tested any other charge. The valence-band top is the perfect cell's highest level, moved by r²SCAN's step from its k-point to the true top, and the gap of 5.2 eV is DD-RSH-CAM's by our DFT code. These values leave out spin–orbit coupling, which narrows the ground state's gap by 0.53 eV. DD-RSH-CAM's share of exact exchange falls from 100% at short range to 22% at long range, which is the inverse of the crystal's electronic permittivity, and is half way between at 0.4 Å.", "Only its likeliest places were calculated, so a lower one may have been missed. Only the nearest neighbours are listed, so longer bonds may be left out.", "In our tests on nine oxides of Zn, Cd or main-group metals, DD-RSH-CAM's gap was always wider than the measured one, by 0.7 eV on average. So this gap may be too wide, and levels may lie nearer one edge or both than is given.", "The remaining notes are on the crystal's structure and ground state.", "With spin–orbit coupling a gap in r²SCAN is usually too narrow, so it needn't be nearer the real one than the gap without."], "caution": "The crystal's structure or ground state is in some doubt; see the notes after the results.", "structure": {"cell": {"a": 12.269}, "sites": [["Bi", "24c", 0.125, 0, 0.25], ["Al", "16a", 0, 0, 0], ["Al", "24d", 0.375, 0, 0.25], ["O", "96h", 0.0343, 0.0464, 0.6468]], "relaxed_in": "r²SCAN", "starting_structure": "a calculated one from the Alexandria database"}, "values": {"host_band_gap_eV": 5.19, "stable_charges": [1, -1], "transition_levels": [{"charges": "+1/-1", "above_valence_band_eV": 3.62, "below_conduction_band_eV": 1.57}]}, "ground_state": {"method": "r²SCAN", "program": "our DFT code", "energy_above_hull_meV_per_atom": 59, "magnetic_order": "none"}, "notes_on_the_results": {"notes": ["As the Fermi level rises through the gap, the defect's charge goes from +1 to −1. (+1/−1) lies 3.62 eV above the valence-band top and 1.57 eV below the conduction-band bottom. It takes more than one electron at once (negative U), and there the charge 0 lies 0.73 eV higher.", "Counting from the valence-band top, the study from r²SCAN's energies, in HSE06's gap of 4.4 eV, has (+1/−1) at 2.88 eV. That puts (+1/−1) 1.49 eV below HSE06's conduction-band bottom.", "At a charge of +1, it has 1 O at 1.03 Å. At a charge of −1, it has 3 Bi at 2.02 Å and 6 O at 2.31 Å.", "The remaining notes are on the crystal's structure and ground state.", "The ground state's band edges weren't searched for again with spin–orbit coupling, so its gap with that may be too wide.", "Without spin–orbit coupling, a wide gap in r²SCAN of an oxide of Bi is typically within about 10% of the measured edge of absorption."]}, "run_times": {"this_property": ["Our DFT code, r²SCAN DFPT permittivity and Born charges with their ground state (80 atoms, 3×3×3 k-mesh, further k-points of its own for the field's response): 60 s on 16 vCPUs (AMD EPYC).", "Our DFT code, RPA@r²SCAN dielectric matrix at one q-point with its ground state (80 atoms, 1 k-point, 3,852 empty bands, 100 eV screening cutoff): 4.5 min on 16 vCPUs (AMD EPYC).", "Our DFT code, DD-RSH-CAM single point (80 atoms, 2×2×2 k-mesh): 2.7 min on 32 vCPUs (Intel Xeon).", "Our DFT code, r²SCAN single point (80 atoms, 3×3×3 k-mesh): 10 s on 16 vCPUs (AMD EPYC).", "Our DFT code, HSE06 single point (80 atoms, 2×2×2 k-mesh): 2.2 min on 32 vCPUs (AMD EPYC).", "Our DFT code, r²SCAN single point with band energies (80 atoms, 3×3×3 k-mesh, bands at 4 k-points): 12 s on 16 vCPUs (AMD EPYC).", "Our DFT code, r²SCAN DFPT Γ-point phonons, permittivity and Born charges with their ground state (80 atoms, 3×3×3 k-mesh, further k-points of its own for the field's response): 4.6 min on 16 vCPUs (AMD EPYC).", "pydefect, finite-size charge corrections, 17 runs: 2 to 4 s each on 4 vCPUs, summing to 39 s.", "Its runs, timed or not, include those on the perfect crystal, and the semilocal search for the defect's structures."]}}